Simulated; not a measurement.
{"formula": "YCmSe3", "space_group": "Cmcm", "property": "refractive index and optical absorption", "method": {"name": "r²SCAN+rVV10 by independent particles, moved to HSE06's gap, without excitons, local fields, phonons or spin–orbit coupling", "program": "dft", "known_error": "We have no test on magnets, and in our tests on 54 other crystals with direct gaps over 1.2 eV, it missed the refractive index measured below the gap by 3% on average."}, "notes": ["In a magnet one shift for all transitions is crude, and those within an ion's own shell, which colour many such crystals, are missing. If p, d or f levels of Cm form a band edge, spin–orbit coupling mixes them, which can brighten a weak or forbidden transition, though not one that parity forbids, and can shrink the spread between polarisations. r²SCAN+rVV10 misplaces the f levels of Cm, so the transitions from or to them are unreliable.", "Spin–orbit coupling, which is left out, narrows the band gap by an estimated 0.06 eV, and may move the onsets by as much.", "The onsets share the error of HSE06's gap. We have no test on such magnets, and in our tests on four magnetic dioxides of actinides HSE06 missed the measured gap by 0.3 eV on average.", "The remaining notes are on the crystal's structure and ground state.", "Nearly all the compounds of Cm from which the hull is built are copies of like elements' compounds, so a missing competing phase is likelier than usual.", "r²SCAN+rVV10 can choose the wrong magnetic order, or give one to a crystal that really has none."], "caution": "Some of these results are doubtful; see the notes after them.", "values": {"refractive_index_at_long_wavelengths": 2.79, "electronic_permittivity": 7.76, "refractive_index_at_589_nm": 3.25, "refractive_index_at_589_nm_by_polarisation": {"along a": 3.51, "along b": 3.13, "along c": 3.08}, "birefringence_at_long_wavelengths": 0.111, "birefringence_at_589_nm": 0.428, "abbe_number": null, "onset_of_direct_absorption_at_1_per_μm_eV": 2.05, "onset_above_band_gap_eV": 0.85, "onset_of_direct_absorption_at_10_per_μm_eV": 2.78, "direct_absorption_at_589_nm_per_μm": 1.7, "efficiency_of_an_ideal_solar_cell_0.5_μm_thick_by_direct_absorption_percent": 12.6}, "structure": {"cell": {"a": 3.998, "b": 13.146, "c": 9.979}, "sites": [["Y", "4a", 0, 0, 0], ["Cm", "4c", 0, 0.25, 0.25], ["Se", "4c", 0, 0.9072, 0.25], ["Se", "8f", 0, 0.3543, 0.567]], "relaxed_in": "r²SCAN+rVV10", "starting_structure": "a guess, made by putting other elements into another crystal's structure, with its cell estimated from like compounds, by learned potentials and a fit to DFT's volumes"}, "ground_state": {"method": "r²SCAN+rVV10", "program": "dft", "energy_above_hull_meV_per_atom": 11, "magnetic_order": "antiferromagnetic", "kind_of_order_is_decided_in_this_method": false}, "notes_on_the_results": {"notes": ["Every transition is moved up by 0.36 eV, which makes the least direct gap 1.20 eV, as in HSE06. That is also its band gap.", "The transition across r²SCAN+rVV10's least direct gap is forbidden or nearly so: its Kane energy 2|p|²/m is under 0.01 eV. The first transition at that point whose mean Kane energy is 1 eV or more lies 0.94 eV higher.", "Direct absorption that is under 1 per μm, but can still matter in a thick piece, begins at the least direct gap of 1.20 eV.", "Some polarisation reaches 1 per μm at 2.00 eV, and at 2.10 eV all of them do, a spread of 0.10 eV. By axis, it is first reached at 2.10 eV along a, 2.02 eV along b and 2.00 eV along c.", "Up to 8 eV, the mean ε₂, smoothed by 0.1 eV, has a peak of 10 at 4.9 eV.", "Light of 589 nm lies above the direct gap, so the index there is the real part of a complex one, which we haven't tested and which can change fast with the wavelength. The mean index rises by 0.1544 from 656 to 486 nm, for an Abbe number of 14.6, which doesn't count, since the crystal absorbs at or near those wavelengths.", "Sunlight (AM1.5G) offers 40.2 mA/cm² above the band gap of 1.20 eV, of which a film 500 nm thick on a mirror, with no reflection at its front, absorbs 15.7. With only the radiative loss of a perfect absorber with that gap, a film's efficiency would be 12.6%.", "The remaining notes are on the crystal's structure and ground state.", "Another structure of this formula, one built by analogy with a form of SmLuSe₃, in space group P2_1/m, lies 8 meV per atom below the crystal.", "The magnetic order is undecided, since the lowest states are too close to rank with confidence.", "The gap depends on the order: in r²SCAN+rVV10 and on the same k-points, another state, with a net moment of 7.0 μB per formula unit, has a gap that is 0.08 eV narrower.", "At its size, the gap in r²SCAN+rVV10 is typically 20 to 40% too narrow, by our tests, and can be under half the real one."]}, "run_times": {"this_property": ["HSE06 single point with band energies, 2 runs (20 atoms, 24 k-points, bands at 2 k-points, spin-polarised): 6.5 to 7.0 min each on 32 vCPUs (Intel Xeon).", "PBEsol+U single point, 2 runs (20 atoms, 6 k-points, spin-polarised): 28 to 29 s each on 4 vCPUs (Intel Xeon).", "PBEsol+U search for the lowest filling of the orbitals (20 atoms, 6 k-points, spin-polarised, light settings): 33 s on 4 vCPUs (Intel Xeon).", "r²SCAN+rVV10 single point with independent-particle optics, 2 runs (20 atoms, 80 k-points, spin-polarised): 2.1 min (1 k-point for the optics, 99 empty bands) and 91 min (163 empty bands, k·p interpolation between the k-points) on 16 vCPUs (Intel Xeon).", "Together these used 32 vCPU-hours."]}}